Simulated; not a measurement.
{"formula": "ZnSc4N2S", "space_group": "P-6m2", "property": "optical response and colour of a metal", "method": {"name": "r²SCAN", "program": "dft", "known_error": "In our tests on 21 metals, its reflectance near 633 nm missed the measured one by 4 percentage points in the median, but by 19 to 28 in copper, TiN and AuAl₂, and in an earlier test by 38 in VN."}, "notes": ["The spectrum is that of independent particles, without local fields or spin–orbit coupling. The free electrons' damping isn't calculated, but taken as 0.1 eV. The transitions between bands are smeared by 0.1 eV, and their lifetimes, which would smooth peaks and dips, are left out.", "A reflectance is a flat surface's at normal incidence, and the colour is that of its mirror reflection in daylight. They and ε are means over polarisations. The film is free-standing and has that mean ε, and the sunlight is AM1.5G. The sphere is far smaller than the wavelength, and a value for a range is a mean over photon energy. The dip is the lowest clear local minimum from 390 to 750 nm, and its place is only rough.", "The lowest plasmon is taken as the first energy at which ε₁ rises through zero with an ε₂ under 2, or under 5 if that zero is sharp. The strongest peak of energy loss can lie far higher. Over 8 eV ε₁ often grazes zero, so the plasmon can be many eV wide, and another zero could have counted. Its energy hasn't been tested against measurement."], "values": {"unscreened_plasma_energy_of_free_electrons_eV": 2.86, "least_unscreened_plasma_energy_over_polarisations_eV": 1.42, "polarisation_of_plasmon_and_onset": "across c", "lowest_plasmon_eV": 13.99, "interband_onset_eV": null, "reflectance_percent": {"450 nm": 30, "550 nm": 29, "633 nm": 33, "650 nm": 34}, "permittivity_at_633_nm": {"ε1": 2.3, "ε2": 7.2}, "dip_in_reflectance": {"wavelength_nm": 580, "reflectance_percent": 28}, "interband_ε2": {"0.5 eV": 24, "0.75 eV": 43, "1 eV": 30, "1.25 eV": 9.3, "1.5 eV": 7.4, "2 eV": 7.0, "3 eV": 7.4, "5 eV": 7.3}, "colour_CIELAB": {"L*": 61, "a*": 2, "b*": -2, "C*": 3}, "sunlight_absorbed_by_an_opaque_piece_percent": 55, "daylight_through_a_10_nm_film_percent": 50, "width_of_hyperbolic_range_eV": 0.0, "absorption_of_a_small_sphere_in_water_um2_per_um3": {"400 to 700 nm": 20, "700 to 1350 nm": 12}, "mean_interband_ε2_from_800_to_2500_nm": 24}, "structure": {"cell": {"a": 3.3, "c": 12.816}, "sites": [["Zn", "1a", 0, 0, 0], ["Sc", "2g", 0, 0, 0.3618], ["Sc", "2h", "1/3", "2/3", 0.1727], ["N", "2i", "2/3", "1/3", 0.2719], ["S", "1d", "1/3", "2/3", 0.5]], "relaxed_in": "r²SCAN", "starting_structure": "a calculated one from the Open Quantum Materials Database"}, "ground_state": {"method": "r²SCAN", "program": "dft", "energy_above_hull_meV_per_atom": 107, "magnetic_order": "none"}, "notes_on_the_results": {"notes": ["The free electrons' plasma energy is 2.86 eV (3.4 across c and 1.4 along c). The plasmon is given for light polarised across c, where the crystal conducts best. That polarisation's ε₁ first rises through zero at 0.48 eV, but with an ε₂ of 25 that is too damped to count as a plasmon. The lowest zero that is sharp, or has little loss, is the plasmon at 13.99 eV.", "Up to 8 eV, the mean ε₂ of the transitions between bands has local peaks of 45 at 0.8 eV, 7.4 at 4.4 eV and 8.6 at 5.3 eV. For light polarised across c, the ε₂ of the transitions between bands is already over 1 at 0.3 eV, the lowest energy that is looked at, so no onset is given. A clear window, in which it stays under 1 just above the plasmon, is looked for only where the plasmon lies under 5 eV.", "At 633 nm, depending on the polarisation, it reflects 29% across c and 39% along c, a contrast of 10 points.", "Between 0.5 and 5 eV, a small sphere of it in water absorbs with its most prominent peak at 4.56 eV, where its cross-section for each volume is 42 μm² per μm³ and ε is 2.1 + 5.9i for the polarisation that absorbs most. The sphere's plasmon needs ε₁ near −3.5 and a small ε₂.", "From 0.80 eV to 1.91 eV, ε₁ is negative for one polarisation and positive for another, and that is the widest of several such stretches. But to count as hyperbolic it has to be larger in size than ε₂ in both, and no such range is 0.05 eV wide. Within that stretch it comes nearest at 1.50 eV, where ε is −3.7 + 6.1i across c and 6.0 + 11i along c."]}, "run_times": {"this_property": ["r²SCAN single point with independent-particle optics (8 atoms, 676 k-points, 96 bands, k·p interpolation between the k-points): 72 s on 4 vCPUs (AMD EPYC)."]}}